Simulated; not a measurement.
{"material": "I4/mcm TiSb₂(110) on P4₂/mnm V₈N(210)", "family": "joints between two conductors", "design": {"substrate": "V8N", "film": "TiSb2", "fit": 1}, "method": "One abrupt interface between two stoichiometric slabs in vacuum, at 0 K, with the film strained to the substrate. Indices are on the axes of each space group's standard setting. Each crystal was relaxed beforehand in r²SCAN+rVV10 in VASP. The learned potential PET-MAD ranked its faces and endings, and with D3 chose the arrangement, and but for magnetic metals and some other magnets set the film's thinning and inner displacements and each slab's far face, which DFT holds as they are. r²SCAN+rVV10 in our DFT code (PAW, 480 eV, dipole correction) relaxed up to 6 Å on each side of the interface, and the same atoms of each slab alone, for up to three pairs of endings. The values are those of the pair with the highest work of separation less the cost of its two cuts, which is the potential's less what the bare slabs gain in DFT.", "check_against_measurements": {"summary": "The works were compared with published values for 30 pairs. The 6 pairs of solid elements, whose values rest on estimated surface energies, were 0.27 J/m² off (root mean square), but the 24 of a metal on a carbide, nitride or boride, mostly measured as liquid drops and then raised by 28% (the median by which the solid metals' calculated surface energies exceed their liquids' measured surface tensions), were 1.3 J/m² too high on average, and their differences hardly beat predicting none (1.15 against 1.26 J/m²). The work functions of 41 faces, nearly all of elements, were 0.31 eV off, and 0.11 eV too low on average. Works between other compounds, and the distance, are unchecked. About a fifth of the library was added after this comparison: most of its magnets, ordered alloys and semimetals, every crystal of over 24 atoms, and those with Pr, Nd or a noble gas.", "properties": {"work of separation": {"bar": "missed, with an error in a change of 1.18 J/m², against a bar of 0.45 and 1.44 for predicting no change", "least_change_taken_as_resolved": "1.45 J/m²"}, "contact potential": {"bar": "missed, with an error in a change of 0.41 eV, against a bar of 0.30 and 0.82 for predicting no change", "least_change_taken_as_resolved": "0.45 eV"}}}, "warnings": ["Nothing tests how far the two crystals would react in time, or whether this interface could be grown. Other faces, endings or oxygen contents can give very different values."], "caution": "Some of these results are doubtful; see the notes after them.", "substrate": {"formula": "V8N", "space_group": "P4_2/mnm", "lattice_lengths_A": [8.673, 8.673, 2.954], "face": "(210)", "cells_in_the_ending": 1, "outer_planes_before_relaxing": "V₂, V₃ at 0.8 Å, V₂N at 1.4 Å, V₃ at 1.9 Å (the cut goes through a plane of V₄, and leaves it partly filled, with V₂)", "on_the_relaxed_bare_face": "each element's outermost atom lies at a depth of 0.0 Å for V and 1.1 Å for N", "bare_work_function_eV": 4.17}, "film": {"formula": "TiSb2", "space_group": "I4/mcm", "lattice_lengths_A": [6.677, 6.677, 5.785], "face": "(110)", "cells_in_the_ending": 1, "outer_planes_before_relaxing": "Sb, Ti₂ at 0.9 Å, Sb at 1.9 Å", "on_the_relaxed_bare_face": "each element's outermost atom lies at a depth of 0.0 Å for Sb and 1.1 Å for Ti", "note": "The lattice lengths are the unstrained crystal's, and the bare levels the strained film's.", "bare_work_function_eV": 4.69}, "fit": "4 cells of TiSb₂(110) on 2 of V₈N(210), with [001] along [001], in 114.6 Å² and 180 atoms; the film is strained by +2.7% and +2.1% in the plane and −1.1% along its normal", "values": {"work_of_separation_J_per_m2": 3.4, "shortest_distance_across_A": 2.63, "contact_potential_eV": 0.52}, "standard_errors": {"work_of_separation_J_per_m2": 0.01, "contact_potential_eV": 0.03, "shortest_distance_across_A": 0.31}, "definitions": {"work_of_separation_J_per_m2": "The energy to part the interface into two relaxed slabs, with the film still strained.", "shortest_distance_across_A": "The shortest distance between an atom of the substrate and one of the film.", "contact_potential_eV": "The film's work function less the substrate's, on the bare faces that join.", "standard_errors": "Rough allowances for tied endings, a field in a slab, charge in r²SCAN's bands or a semimetal's gap on the k-mesh. They aren't statistical, and leave out the method's own error."}, "search": ["the learned potential PET-MAD, with D3's dispersion, relaxed 48 placings of 6 pairs of endings, and has a work of separation of 3.67 J/m² for this one", "V₈N ends, before relaxing and in one cell of its face, in V₂, V₃ at 0.8 Å, V₂N at 1.4 Å, V₃ at 1.9 Å (the cut goes through a plane of V₄, and leaves it partly filled, with V₂)", "TiSb₂ ends, before relaxing and in one cell of its face, in Sb, Ti₂ at 0.9 Å, Sb at 1.9 Å"], "other_endings": ["in the same DFT with V₈N ending in V₂, N at 0.4 Å, V₄ at 0.9 Å, V₃ at 1.8 Å (the cut goes through a plane of V₄, and leaves it partly filled, with V₂), which ranks 0.03 J/m² behind: contact potential +0.57 eV and work of separation 3.38 J/m², with a bare work function of 4.12 eV for V₈N and Ti–N nearest across (its joined cell's furthest atom, of Sb, moved 2.56 Å; less sure, for a rearranged joined cell)", "in the same DFT with V₈N ending in V₄, N at 0.6 Å, V₄ at 1.1 Å, V₃ at 2.0 Å and TiSb₂ ending in Sb₂, Sb at 1.4 Å, Ti₂ at 2.4 Å, which ranks 0.36 J/m² behind: contact potential +1.10 eV and work of separation 3.09 J/m², with a bare work function of 3.90 eV for V₈N, a bare work function of 5.01 eV for TiSb₂ and Sb–V nearest across (its joined cell's furthest atom, of V, moved 1.48 Å; less sure, for a rearranged joined cell)", "another pair of endings ties with the first, in this ranking or in the potential's alone, so its values could have come first"], "bonding": "shortest distance across 2.63 Å (Sb–V, the film's atom first); contacts within 1.17 times their covalent radii and 0.7 Å of both atoms' shortest: Sb–V 26.2 per nm² at 2.63–3.15 Å, Ti–V 27.9 per nm² at 2.67–3.33 Å", "structure": {"cell_A": [[5.908, 0.0, 0.0], [0.0, 19.393, 0.0], [0.0, 0.0, 38.4]], "symbols": "V V N V V V V V V V V N V V V V V V V V N V V V V V V V V N V V V V V V V V N V V V V V V V V N V V V V V V V V N V V V V V V V V N V V V V V V V V N V V V V V V V V N V V V V V V V V N V V V V V V V V N V V V V V V Sb Sb Sb Ti Ti Sb Sb Sb Sb Ti Ti Sb Sb Sb Sb Ti Ti Sb Sb Sb Sb Ti Ti Sb Sb Sb Sb Ti Ti Sb Sb Sb Sb Ti Ti Sb Sb Sb Sb Ti Ti Sb Sb Sb Sb Ti Ti Sb Sb Sb Sb Ti Ti Sb Sb Sb Sb Ti Ti Sb Sb Sb Sb Ti Ti Sb Sb Sb Sb Ti Ti Sb", "substrate_atoms": 108, "positions_from_the_learned_potential_A": [[1.48, 16.76, 6.99], [1.48, 7.11, 6.92], [5.91, 15.41, 6.96], [1.47, 4.47, 7.6], [1.48, 14.27, 7.66], [5.91, 18.79, 7.7], [5.9, 9.02, 7.85], [1.47, 11.62, 8.29], [1.48, 1.3, 8.51], [0.0, 6.21, 8.62], [0.0, 16.06, 8.91], [1.47, 9.84, 8.93], [5.9, 3.27, 9.12], [5.91, 13.13, 9.54], [1.48, 18.0, 9.58], [1.48, 7.97, 9.66], [5.9, 10.18, 10.3], [0.0, 0.54, 10.39], [1.47, 5.17, 10.52], [1.48, 14.99, 10.57], [5.9, 3.87, 10.95], [1.47, 12.13, 11.35], [1.47, 2.55, 11.36], [5.91, 7.23, 11.51], [5.91, 17.01, 11.58], [1.48, 19.28, 12.28], [1.48, 9.14, 12.34], [0.0, 13.97, 12.37], [0.02, 4.48, 12.76], [1.48, 17.46, 12.9], [5.87, 11.04, 13.0], [0.02, 1.53, 13.38], [1.54, 6.37, 13.39], [1.48, 15.63, 13.48], [0.0, 17.88, 14.21], [0.08, 8.3, 14.26], [1.42, 12.92, 14.4], [1.54, 3.37, 14.39], [5.87, 11.64, 14.87], [1.52, 0.5, 15.24], [1.44, 10.3, 15.14], [5.9, 14.93, 15.31], [0.12, 5.42, 15.35], [1.64, 7.71, 16.14], [1.5, 16.88, 16.17], [0.08, 2.35, 16.19], [5.73, 11.93, 16.77], [1.62, 5.87, 16.65], [0.05, 18.83, 16.94], [0.28, 9.52, 17.27], [1.33, 14.02, 17.2], [1.49, 4.07, 17.24], [0.16, 6.32, 17.93], [0.04, 15.95, 17.97], [4.43, 16.76, 6.99], [4.43, 7.11, 6.92], [2.95, 15.41, 6.96], [4.43, 4.47, 7.6], [4.43, 14.27, 7.66], [2.95, 18.79, 7.7], [2.95, 9.02, 7.85], [4.42, 11.62, 8.29], [4.43, 1.3, 8.51], [2.95, 6.21, 8.62], [2.96, 16.06, 8.91], [4.43, 9.84, 8.93], [2.95, 3.27, 9.12], [2.95, 13.13, 9.54], [4.43, 18.0, 9.58], [4.43, 7.97, 9.66], [2.95, 10.18, 10.3], [2.95, 0.54, 10.39], [4.43, 5.17, 10.52], [4.43, 14.99, 10.57], [2.95, 3.87, 10.95], [4.43, 12.13, 11.35], [4.43, 2.55, 11.36], [2.95, 7.23, 11.51], [2.95, 17.01, 11.58], [4.43, 19.28, 12.28], [4.43, 9.14, 12.34], [2.95, 13.97, 12.37], [2.98, 4.48, 12.76], [4.43, 17.46, 12.9], [2.92, 11.04, 13.0], [2.97, 1.53, 13.39], [4.49, 6.37, 13.4], [4.42, 15.63, 13.48], [2.96, 17.88, 14.22], [3.03, 8.29, 14.26], [4.38, 12.92, 14.4], [4.48, 3.37, 14.39], [2.91, 11.64, 14.86], [4.47, 0.5, 15.25], [4.39, 10.3, 15.14], [2.93, 14.9, 15.34], [3.08, 5.42, 15.36], [4.59, 7.71, 16.14], [4.44, 16.88, 16.17], [3.04, 2.4, 16.27], [2.8, 11.95, 16.75], [4.56, 5.86, 16.65], [3.01, 18.85, 16.94], [3.21, 9.51, 17.25], [4.49, 14.01, 17.13], [4.67, 4.06, 17.25], [3.11, 6.25, 17.95], [2.98, 15.87, 17.98], [0.13, 6.63, 31.47], [0.09, 9.7, 31.48], [0.37, 3.31, 30.2], [1.63, 5.78, 29.13], [4.59, 5.69, 29.16], [0.11, 8.16, 28.32], [0.14, 1.84, 26.84], [0.11, 4.77, 26.84], [0.12, 8.16, 25.42], [4.55, 5.74, 24.5], [1.6, 5.73, 24.51], [0.12, 3.26, 23.65], [0.13, 6.8, 22.23], [0.16, 9.75, 22.01], [0.11, 3.26, 19.66], [1.58, 5.6, 20.15], [4.6, 5.62, 20.15], [4.65, 8.26, 19.2], [0.13, 16.32, 31.47], [0.09, 0.0, 31.48], [0.37, 13.01, 30.2], [1.63, 15.47, 29.13], [4.59, 15.39, 29.16], [0.11, 17.86, 28.32], [0.14, 11.54, 26.84], [0.11, 14.47, 26.84], [0.12, 17.85, 25.42], [4.55, 15.43, 24.5], [1.6, 15.43, 24.51], [0.12, 12.97, 23.62], [0.04, 16.53, 22.29], [0.1, 0.05, 22.13], [0.11, 13.04, 20.7], [1.52, 15.43, 20.21], [4.57, 15.34, 20.13], [4.46, 17.93, 19.11], [3.09, 11.47, 31.47], [3.04, 14.54, 31.48], [3.32, 8.16, 30.2], [4.59, 10.63, 29.13], [1.64, 10.54, 29.16], [3.07, 13.01, 28.32], [3.09, 6.69, 26.84], [3.06, 9.62, 26.84], [3.08, 13.01, 25.42], [1.6, 10.58, 24.5], [4.55, 10.58, 24.51], [3.04, 8.16, 23.63], [3.11, 11.4, 22.06], [3.08, 14.4, 22.31], [1.73, 8.22, 19.23], [4.55, 11.05, 19.39], [1.52, 10.95, 19.48], [2.96, 13.3, 19.13], [3.09, 1.78, 31.47], [3.04, 4.85, 31.48], [3.32, 17.85, 30.2], [4.59, 0.93, 29.13], [1.64, 0.84, 29.16], [3.07, 3.31, 28.32], [3.09, 16.39, 26.84], [3.06, 19.32, 26.84], [3.08, 3.31, 25.42], [1.6, 0.89, 24.5], [4.55, 0.89, 24.51], [2.96, 17.89, 23.6], [3.1, 1.7, 22.21], [3.09, 4.67, 22.32], [1.54, 17.96, 19.09], [4.54, 1.22, 18.27], [1.53, 1.24, 18.25], [3.07, 3.38, 19.26]], "relaxed_positions_A": [[1.48, 16.76, 6.99], [1.48, 7.11, 6.92], [5.91, 15.41, 6.96], [1.47, 4.47, 7.6], [1.48, 14.27, 7.66], [5.91, 18.79, 7.7], [5.9, 9.02, 7.85], [1.47, 11.62, 8.29], [1.48, 1.3, 8.51], [0.0, 6.21, 8.62], [0.0, 16.06, 8.91], [1.47, 9.84, 8.93], [5.9, 3.27, 9.12], [5.91, 13.13, 9.54], [1.48, 18.0, 9.58], [1.48, 7.97, 9.66], [5.9, 10.18, 10.3], [0.0, 0.54, 10.39], [1.47, 5.17, 10.52], [1.48, 14.99, 10.57], [5.9, 3.87, 10.95], [1.47, 12.13, 11.35], [1.47, 2.55, 11.36], [5.91, 7.23, 11.51], [5.91, 17.01, 11.58], [1.48, 19.28, 12.28], [1.48, 9.14, 12.34], [0.0, 13.97, 12.37], [0.0, 4.48, 12.75], [1.48, 17.46, 12.9], [5.91, 11.05, 13.01], [0.0, 1.55, 13.39], [1.49, 6.39, 13.38], [1.48, 15.63, 13.49], [0.0, 17.89, 14.22], [0.02, 8.3, 14.24], [1.48, 12.92, 14.45], [1.5, 3.39, 14.4], [5.92, 11.63, 14.89], [1.5, 0.54, 15.25], [1.49, 10.3, 15.13], [5.92, 14.93, 15.33], [0.03, 5.45, 15.33], [1.52, 7.73, 16.12], [1.5, 16.87, 16.19], [0.03, 2.31, 16.19], [5.91, 11.98, 16.79], [1.52, 5.9, 16.65], [0.02, 18.82, 16.92], [0.04, 9.45, 17.28], [1.4, 14.01, 17.18], [1.36, 4.1, 17.25], [0.03, 6.32, 17.92], [0.03, 15.97, 17.98], [4.43, 16.76, 6.99], [4.43, 7.11, 6.92], [2.95, 15.41, 6.96], [4.43, 4.47, 7.6], [4.43, 14.27, 7.66], [2.95, 18.79, 7.7], [2.95, 9.02, 7.85], [4.42, 11.62, 8.29], [4.43, 1.3, 8.51], [2.95, 6.21, 8.62], [2.96, 16.06, 8.91], [4.43, 9.84, 8.93], [2.95, 3.27, 9.12], [2.95, 13.13, 9.54], [4.43, 18.0, 9.58], [4.43, 7.97, 9.66], [2.95, 10.18, 10.3], [2.95, 0.54, 10.39], [4.43, 5.17, 10.52], [4.43, 14.99, 10.57], [2.95, 3.87, 10.95], [4.43, 12.13, 11.35], [4.43, 2.55, 11.36], [2.95, 7.23, 11.51], [2.95, 17.01, 11.58], [4.43, 19.28, 12.28], [4.43, 9.14, 12.34], [2.95, 13.97, 12.37], [2.95, 4.48, 12.76], [4.43, 17.46, 12.9], [2.96, 11.05, 13.01], [2.96, 1.56, 13.41], [4.44, 6.39, 13.38], [4.43, 15.63, 13.49], [2.96, 17.89, 14.23], [2.97, 8.3, 14.25], [4.44, 12.92, 14.45], [4.43, 3.39, 14.41], [2.96, 11.64, 14.88], [4.43, 0.54, 15.25], [4.44, 10.3, 15.13], [2.96, 14.92, 15.36], [2.99, 5.45, 15.35], [4.45, 7.73, 16.12], [4.44, 16.87, 16.19], [2.98, 2.4, 16.32], [2.96, 11.99, 16.78], [4.45, 5.9, 16.65], [2.99, 18.81, 16.93], [2.99, 9.49, 17.24], [4.54, 14.01, 17.16], [4.62, 4.1, 17.25], [2.99, 6.14, 17.99], [2.98, 15.92, 18.0], [0.06, 6.61, 31.55], [0.01, 9.68, 31.55], [0.29, 3.29, 30.27], [1.55, 5.76, 29.21], [4.51, 5.67, 29.23], [0.03, 8.14, 28.39], [0.06, 1.83, 26.92], [0.03, 4.76, 26.92], [0.04, 8.14, 25.49], [4.47, 5.72, 24.58], [1.52, 5.72, 24.59], [0.01, 3.26, 23.74], [0.04, 6.78, 22.3], [0.04, 9.7, 22.16], [0.03, 3.18, 19.75], [1.46, 5.56, 20.17], [4.51, 5.56, 20.17], [4.44, 8.2, 19.23], [0.06, 16.31, 31.55], [0.01, -0.02, 31.55], [0.29, 12.99, 30.27], [1.55, 15.46, 29.21], [4.51, 15.37, 29.23], [0.03, 17.84, 28.39], [0.06, 11.52, 26.92], [0.03, 14.45, 26.92], [0.04, 17.84, 25.49], [4.47, 15.42, 24.58], [1.52, 15.42, 24.59], [0.04, 12.97, 23.67], [0.03, 16.51, 22.37], [0.04, 0.02, 22.25], [0.05, 13.03, 20.74], [1.47, 15.42, 20.19], [4.52, 15.4, 20.19], [4.45, 17.97, 19.14], [3.01, 11.46, 31.55], [2.96, 14.53, 31.55], [3.24, 8.14, 30.27], [4.51, 10.61, 29.21], [1.56, 10.52, 29.23], [2.99, 12.99, 28.39], [3.01, 6.68, 26.92], [2.98, 9.6, 26.92], [3.0, 12.99, 25.49], [1.52, 10.57, 24.58], [4.47, 10.57, 24.59], [2.97, 8.16, 23.71], [3.0, 11.41, 22.14], [2.99, 14.4, 22.38], [1.54, 8.2, 19.23], [4.48, 11.0, 19.43], [1.5, 10.99, 19.43], [2.98, 13.32, 19.17], [3.01, 1.76, 31.55], [2.96, 4.83, 31.55], [3.24, 17.84, 30.27], [4.51, 0.91, 29.21], [1.56, 0.83, 29.23], [2.99, 3.29, 28.39], [3.01, 16.37, 26.92], [2.98, 19.3, 26.92], [3.0, 3.29, 25.49], [1.52, 0.87, 24.58], [4.47, 0.87, 24.59], [2.96, 17.87, 23.73], [3.01, 1.72, 22.29], [2.99, 4.69, 22.38], [1.51, 17.98, 19.12], [4.49, 1.22, 18.27], [1.48, 1.23, 18.25], [2.99, 3.38, 19.19]], "largest_force_eV_per_A": 0.062}, "notes_on_the_results": {"warnings": ["The joined cell has rearranged, moving an atom of Sb in TiSb₂ by 2.3 Å, and another search could end elsewhere.", "The crystals have begun to react or mix, and the values include that. These atoms have lost at least half of their shortest bonds to their own crystal, and are bonded to the other: 2 Sb of TiSb₂ (from Ti to V)."]}, "run_times": ["structure search with the learned potential PET-MAD and D3 (180 atoms): 603 s on 16 vCPUs (AMD EPYC).", "r²SCAN+rVV10 relaxation of a slab in our DFT code, 8 runs (72 to 180 atoms): 209 to 3,197 s each on 16 vCPUs (AMD EPYC, Intel Xeon).", "r²SCAN+rVV10 single point of a slab in our DFT code, 3 runs (180 atoms): 242 to 418 s each on 60 vCPUs (AMD EPYC, Intel Xeon).", "r²SCAN+rVV10 single point of a slab in our DFT code, 5 runs (72 to 108 atoms): 84 to 259 s each on 16 vCPUs (AMD EPYC, Intel Xeon)."]}